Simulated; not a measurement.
{"material": "amorphous SiO₂/largely crystalline HfO₂ with an oxide layer of 50% Ba and 50% In", "family": "dipole layers between amorphous silica and largely crystalline hafnia", "design": {"dopant": "In", "codopant": "Ba", "share": 50}, "added_cations_1e14_per_cm2": {"Ba": 3.63, "In": 3.63}, "method": "Learned potentials made this structure. NEP89 quenched the two films, and PET-MAD relaxed them, and then, with every mass set to 25 u, melted the middle of the stack at 5000 K, held it at 3200 K for 4.5 ps, cooled it to 1400 K in 9 ps and then to 100 K, and relaxed it. r²SCAN at 500 eV (PAW, Γ point, dipole correction) then relaxed it for up to 12 steps, towards 0.12 eV/Å. Atoms tagged 0 stayed where the potentials put them, and those tagged 2 moved as one body. The undoped stacks' and crystalline oxides' values were calculated beforehand in the DFT code, with the same PAW files. A threshold shift is the vacuum step of a blank, which is the same stack with a layer of HfO₂, less this stack's.", "check_against_measurements": "This method missed its check: for six elements, differences between mean shifts were 0.32 V off, where 0.25 was allowed and predicting no change gives 0.44. That supports a large change's direction, and not its size. The other quantities are unchecked. No measured shift was compared for Ba. No measured shift was compared for In.", "limits": "There is no silicon channel, gate metal or fixed charge, and the layer was put at the interface by hand. The potentials have no explicit long-range electrostatics. PET-MAD's energies favour large dipoles more than r²SCAN's do, so it probably exaggerates differences between layers. The slab's free faces can set its gap. The melt's height is fixed by an assumed volume for each oxide, which the added thickness mostly repeats.", "note": "This is one small glass. Its step scatters from glass to glass by 0.6 to 1.2 V, depending on the layer, so only the mean of many is a prediction. A state's shares are as the DFT code divides it among the atoms, and another division would give other shares.", "zero_of_the_shifts": "The blank only adds HfO₂ to HfO₂, which should shift nothing, yet its vacuum step lies 0.26 ± 0.05 V from that of the stack with no layer, for an unknown cause. So the zero of these shifts is unsure by about that much, and those from the blank were mostly more negative than the measured ones.", "threshold_shift_of_all_cells_V": {"mean": -0.942, "standard_error": 0.076, "cells": 127, "mean_from_the_stack_with_no_layer": -0.672}, "r2SCAN": {"vacuum_step_hafnia_less_silica_eV": -0.188, "slab_gap_eV": 3.443, "highest_filled_state_shares": {"O": 0.95, "Si": 0.0, "Hf": 0.04, "Ba": 0.0, "In": 0.01}, "lowest_empty_state_shares": {"O": 0.54, "Si": 0.03, "Hf": 0.08, "Ba": 0.04, "In": 0.31}, "threshold_shift_V": -0.586, "largest_force_left_eV_per_angstrom": 0.079, "dopants": {"Ba": {"effective_coordination_number": 5.61, "oxygen_bond_angstrom": 2.734, "share_of_its_oxygens_on_Si": 0.44, "share_of_its_oxygens_on_Hf": 0.56}, "In": {"effective_coordination_number": 3.97, "oxygen_bond_angstrom": 2.082, "share_of_its_oxygens_on_Si": 0.4, "share_of_its_oxygens_on_Hf": 0.53}}, "Si_O_Si_bridges": 43, "oxygens_on_one_Si": 10, "O_O_bonds": 0}, "structure_from_the_learned_potentials": {"cell_angstrom": [10.5, 10.5, 29.0], "elements": "O O O O O O Si O O O O Si O Si O O O O O O Si Si O O O Si O O Si Si O O Si O O O Si Si O O O Si O Si O Si O O O O O Si Si Si O O Si Si O Si O Si O Si O O O Si O O O Si O O O Hf O O O Hf Hf Hf O O O Hf Hf O O O O O O O O O O O Hf O O Hf O Hf O Hf O O Hf Hf O O Hf O O Hf Hf Hf O O O O O Hf Hf Hf O O O O O O Hf O O O Hf Hf O O Hf Hf O O Ba O O O O O In In In O In O Ba O Ba O O Ba", "tags": "100011010110110101000100011010111101001101001011100110001101101100100010121122221211212212122221111112212112212121122112222121111212211211122212111111111111111111", "positions_angstrom": [[9.126, 6.086, 14.562], [0.661, 9.747, 7.992], [6.392, 0.08, 5.727], [7.056, 6.276, 7.616], [8.982, 1.413, 11.752], [6.536, 4.592, 9.542], [3.548, 4.322, 8.238], [1.015, 1.052, 12.629], [1.014, 5.761, 5.369], [2.182, 8.836, 10.116], [7.082, 8.113, 13.215], [2.032, 4.522, 5.668], [2.956, 6.697, 11.743], [6.511, 9.402, 9.789], [0.21, 8.219, 5.874], [8.486, 2.15, 9.286], [8.786, 9.761, 6.716], [3.563, 5.354, 9.472], [6.623, 9.384, 8.141], [3.448, 2.837, 8.886], [7.683, 5.137, 8.547], [3.441, 9.875, 10.162], [4.848, 4.446, 7.269], [6.923, 8.059, 5.791], [3.56, 4.6, 5.016], [10.242, 6.352, 9.342], [4.917, 4.779, 11.657], [0.083, 6.417, 7.78], [0.721, 9.262, 9.518], [8.781, 2.547, 7.741], [7.341, 8.25, 10.58], [2.407, 4.135, 11.632], [2.406, 0.218, 12.95], [2.042, 9.174, 13.294], [0.452, 0.403, 5.613], [0.542, 2.61, 10.543], [10.4, 6.648, 6.17], [6.131, 1.59, 6.294], [0.658, 5.334, 10.208], [9.5, 7.459, 12.13], [1.228, 3.154, 5.219], [0.802, 4.061, 11.256], [7.602, 1.926, 6.853], [0.953, 1.858, 6.18], [10.42, 7.897, 9.786], [5.069, 4.354, 5.662], [8.736, 5.854, 9.542], [4.914, 9.222, 10.098], [6.997, 3.011, 11.446], [2.431, 1.623, 6.789], [10.278, 2.245, 7.234], [0.07, 1.271, 11.349], [7.793, 1.753, 10.691], [3.51, 1.493, 7.981], [5.62, 2.829, 5.342], [5.017, 1.381, 7.447], [7.892, 7.456, 11.997], [6.47, 4.587, 11.17], [8.871, 6.285, 5.684], [3.429, 5.33, 11.1], [0.128, 10.468, 10.395], [7.275, 6.494, 6.025], [7.41, 5.73, 11.888], [0.067, 6.447, 15.151], [2.263, 4.556, 7.28], [8.531, 4.134, 7.609], [6.878, 0.413, 10.442], [10.399, 9.663, 6.546], [6.222, 5.468, 5.27], [3.064, 0.186, 8.791], [9.007, 2.874, 15.3], [7.186, 9.444, 6.606], [9.674, 9.737, 19.078], [4.038, 10.212, 23.972], [4.046, 5.31, 16.271], [9.145, 7.976, 19.874], [9.274, 2.566, 21.97], [7.534, 7.772, 23.926], [7.54, 10.215, 23.975], [5.785, 3.813, 23.554], [5.678, 2.507, 19.732], [7.537, 1.155, 22.449], [2.911, 1.359, 17.834], [5.89, 6.533, 18.324], [4.036, 2.519, 23.922], [10.399, 9.409, 17.125], [4.04, 6.4, 22.448], [9.287, 0.036, 22.161], [8.341, 9.732, 16.796], [4.035, 4.963, 23.98], [1.06, 3.476, 18.195], [2.28, 2.559, 21.969], [0.54, 4.959, 23.984], [9.282, 7.813, 21.969], [5.789, 0.036, 22.157], [7.659, 1.259, 20.319], [8.758, 2.001, 17.991], [9.506, 4.546, 19.344], [2.41, 2.206, 19.488], [3.859, 3.664, 19.436], [7.321, 3.726, 20.105], [5.79, 9.065, 23.547], [5.783, 2.563, 21.966], [4.31, 5.204, 18.165], [7.535, 4.964, 23.984], [9.22, 2.643, 19.909], [5.627, 1.963, 15.652], [0.53, 2.517, 23.925], [9.284, 3.814, 23.559], [5.634, 7.865, 19.868], [5.789, 5.284, 22.164], [4.06, 1.325, 20.379], [7.537, 6.403, 22.454], [1.505, 8.608, 18.132], [7.26, 9.001, 19.51], [2.291, 9.062, 23.547], [0.541, 6.397, 22.452], [7.788, 0.15, 18.462], [4.09, 6.504, 20.331], [2.296, 7.808, 21.962], [7.53, 2.521, 23.927], [4.044, 7.77, 23.92], [9.288, 5.287, 22.172], [2.435, 7.755, 19.696], [4.037, 1.15, 22.447], [0.458, 5.522, 18.329], [9.243, 6.881, 18.228], [7.56, 6.628, 20.36], [0.513, 1.655, 20.26], [0.546, 7.768, 23.919], [4.069, 8.88, 19.292], [2.289, 5.281, 22.162], [9.288, 9.066, 23.552], [4.973, 9.386, 15.84], [1.304, 6.402, 14.105], [0.538, 10.208, 23.978], [7.582, 5.224, 18.78], [7.141, 3.258, 16.141], [5.978, 1.04, 18.322], [2.285, 0.033, 22.158], [0.536, 1.149, 22.452], [2.286, 3.813, 23.555], [0.504, 6.862, 20.221], [5.79, 7.812, 21.962], [2.922, 7.823, 15.806], [7.9, 4.971, 16.863], [3.338, 0.982, 13.996], [5.954, 3.823, 18.017], [10.34, 4.173, 12.51], [2.426, 6.12, 18.442], [10.478, 2.426, 16.703], [4.5, 0.598, 16.841], [1.112, 7.525, 12.377], [0.476, 5.436, 16.363], [8.685, 4.315, 13.659], [3.332, 0.228, 11.53], [7.286, 7.438, 15.802], [0.553, 0.533, 16.368], [3.952, 3.65, 14.294], [6.744, 4.095, 14.387], [0.015, 7.98, 15.726], [5.827, 10.458, 13.685]]}, "structure_after_r2SCAN": {"cell_angstrom": [10.5, 10.5, 29.0], "elements": "O O O O O O Si O O O O Si O Si O O O O O O Si Si O O O Si O O Si Si O O Si O O O Si Si O O O Si O Si O Si O O O O O Si Si Si O O Si Si O Si O Si O Si O O O Si O O O Si O O O Hf O O O Hf Hf Hf O O O Hf Hf O O O O O O O O O O O Hf O O Hf O Hf O Hf O O Hf Hf O O Hf O O Hf Hf Hf O O O O O Hf Hf Hf O O O O O O Hf O O O Hf Hf O O Hf Hf O O Ba O O O O O In In In O In O Ba O Ba O O Ba", "tags": "100011010110110101000100011010111101001101001011100110001101101100100010121122221211212212122221111112212112212121122112222121111212211211122212111111111111111111", "positions_angstrom": [[8.894, 5.786, 14.294], [0.661, 9.747, 7.992], [6.392, 0.08, 5.727], [7.056, 6.276, 7.616], [9.0, 1.345, 11.706], [6.517, 4.53, 9.477], [3.548, 4.322, 8.238], [0.993, 0.99, 12.638], [1.014, 5.761, 5.369], [2.256, 8.748, 9.998], [6.972, 7.952, 13.116], [2.032, 4.522, 5.668], [2.912, 6.608, 11.736], [6.511, 9.356, 9.777], [0.21, 8.219, 5.874], [8.508, 2.103, 9.266], [8.786, 9.761, 6.716], [3.547, 5.358, 9.458], [6.623, 9.384, 8.141], [3.448, 2.837, 8.886], [7.683, 5.137, 8.547], [3.441, 9.842, 10.146], [4.848, 4.446, 7.269], [6.923, 8.059, 5.791], [3.56, 4.6, 5.016], [10.255, 6.275, 9.336], [4.862, 4.635, 11.591], [0.083, 6.417, 7.78], [0.772, 9.18, 9.496], [8.781, 2.547, 7.741], [7.314, 8.168, 10.51], [2.37, 4.034, 11.574], [2.304, 0.04, 12.96], [1.871, 9.009, 13.19], [0.452, 0.403, 5.613], [0.614, 2.44, 10.445], [10.4, 6.648, 6.17], [6.131, 1.59, 6.294], [0.646, 5.179, 10.113], [9.41, 7.348, 12.034], [1.228, 3.154, 5.219], [0.78, 3.907, 11.165], [7.602, 1.926, 6.853], [0.953, 1.858, 6.18], [10.524, 7.792, 9.826], [5.069, 4.354, 5.662], [8.733, 5.842, 9.542], [4.921, 9.218, 10.103], [6.993, 2.94, 11.373], [2.431, 1.623, 6.789], [10.278, 2.245, 7.234], [0.087, 1.17, 11.324], [7.807, 1.686, 10.659], [3.51, 1.493, 7.981], [5.62, 2.829, 5.342], [5.017, 1.381, 7.447], [7.816, 7.315, 11.92], [6.413, 4.493, 11.102], [8.871, 6.285, 5.684], [3.387, 5.25, 11.084], [0.159, 10.321, 10.437], [7.275, 6.494, 6.025], [7.308, 5.654, 11.782], [-0.169, 6.151, 14.89], [2.263, 4.556, 7.28], [8.531, 4.134, 7.609], [6.899, 0.351, 10.425], [10.399, 9.663, 6.546], [6.222, 5.468, 5.27], [3.064, 0.186, 8.791], [8.877, 2.489, 15.063], [7.186, 9.444, 6.606], [9.354, 9.411, 18.79], [3.741, 9.851, 23.675], [3.817, 4.988, 16.02], [8.846, 7.638, 19.585], [8.978, 2.204, 21.674], [7.238, 7.411, 23.63], [7.243, 9.854, 23.678], [5.489, 3.452, 23.258], [5.391, 2.125, 19.446], [7.24, 0.794, 22.153], [2.628, 1.047, 17.536], [5.619, 6.176, 18.044], [3.739, 2.158, 23.625], [10.111, 9.068, 16.854], [3.744, 6.038, 22.152], [8.99, -0.326, 21.864], [8.06, 9.398, 16.485], [3.738, 4.601, 23.683], [0.853, 3.177, 17.932], [1.984, 2.198, 21.673], [0.244, 4.598, 23.688], [8.986, 7.452, 21.672], [5.492, -0.325, 21.861], [7.36, 0.89, 20.007], [8.43, 1.686, 17.658], [9.233, 4.167, 19.045], [2.133, 1.854, 19.213], [3.593, 3.3, 19.168], [7.044, 3.366, 19.849], [5.493, 8.703, 23.25], [5.486, 2.202, 21.67], [4.041, 4.849, 17.918], [7.239, 4.603, 23.687], [8.914, 2.278, 19.624], [5.501, 1.592, 15.437], [0.234, 2.156, 23.628], [8.988, 3.453, 23.262], [5.341, 7.509, 19.58], [5.492, 4.922, 21.868], [3.769, 0.957, 20.084], [7.24, 6.041, 22.158], [1.18, 8.228, 17.883], [6.957, 8.631, 19.173], [1.994, 8.7, 23.251], [0.244, 6.035, 22.155], [7.468, -0.211, 18.15], [3.81, 6.136, 20.032], [2.0, 7.447, 21.666], [7.233, 2.16, 23.631], [3.748, 7.409, 23.623], [8.992, 4.926, 21.876], [2.145, 7.395, 19.426], [3.74, 0.789, 22.15], [0.18, 5.196, 18.063], [8.954, 6.55, 17.946], [7.273, 6.283, 20.073], [0.213, 1.305, 19.947], [0.249, 7.406, 23.622], [3.773, 8.515, 19.016], [1.992, 4.92, 21.865], [8.991, 8.705, 23.256], [4.759, 9.014, 15.621], [1.104, 6.109, 13.886], [0.242, 9.847, 23.681], [7.304, 4.862, 18.529], [7.013, 2.841, 15.965], [5.656, 0.664, 18.032], [1.988, -0.328, 21.862], [0.239, 0.788, 22.155], [1.99, 3.452, 23.258], [0.209, 6.493, 19.93], [5.493, 7.451, 21.666], [2.711, 7.466, 15.632], [7.689, 4.6, 16.62], [3.218, 0.693, 14.091], [5.703, 3.465, 17.753], [10.215, 3.955, 12.326], [2.161, 5.779, 18.154], [10.307, 2.061, 16.497], [4.182, 0.283, 16.484], [0.992, 7.372, 12.272], [0.208, 5.135, 16.104], [8.575, 3.936, 13.527], [3.27, 0.119, 11.555], [7.018, 7.068, 15.61], [0.312, 0.167, 16.104], [3.922, 3.339, 14.097], [6.617, 3.69, 14.184], [-0.23, 7.682, 15.438], [5.75, 10.159, 13.558]]}, "run_times": ["melt and quench of 2 cells with the learned potential PET-MAD, 64 runs (162 atoms): 2,210 to 11,181 s each on 4 vCPUs (AMD EPYC, Intel Xeon).", "r²SCAN relaxation, 127 runs (162 atoms): 112 to 1,257 s each on 16 vCPUs (AMD EPYC, Intel Xeon).", "HSE06 single point, 4 runs (162 atoms): 539 to 985 s each on 16 vCPUs (AMD EPYC, Intel Xeon)."]}